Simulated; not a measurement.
{"formula": "C14H8N2O6U", "space_group": "P-1", "property": "effective masses", "method": {"name": "r²SCAN+rVV10 without spin–orbit coupling or phonons, as the bare bands' conductivity masses, averaged over each edge's carriers at 300 K", "program": "The DFT code and BoltzTraP2 26.3.1"}, "notes": ["A carrier's mass is the harmonic mean over directions.", "The distance to the next band is the least at one k-point, among the states within 0.1 eV of the edge.", "A density-of-states mass gives the effective density of states at 300 K, and can lie under the conductivity mass where a band isn't parabolic.", "Values are capped at 50 mₑ. A heavier mass is only rough, and the interpolation's noise can make it far too light.", "In reality an actinide's 5f bands are much changed by spin–orbit coupling and by correlation, which are left out, so the figures for any edge that is made of them are only a rough guide.", "Coordinates of k are in the reciprocal axes of the conventional cell.", "The remaining notes are on the crystal's structure and ground state.", "The gap in r²SCAN+rVV10 is typically 20 to 30% too narrow, by our tests.", "With spin–orbit coupling a gap in r²SCAN+rVV10 is usually too narrow, so it needn't be nearer the real one than the gap without."], "caution": "Some of these results are doubtful; see the notes after them.", "structure": {"cell": {"a": 5.005, "b": 5.54, "c": 12.933, "alpha": 96.21, "beta": 92.63, "gamma": 109.87}, "sites": [["N", "2i", 0.4147, 0.061, 0.4974], ["H", "2i", 0.1331, 0.3634, 0.5091], ["H", "2i", 0.1017, 0.658, 0.667], ["H", "2i", 0.3228, 0.9122, 0.3089], ["H", "2i", 0.3534, 0.623, 0.153], ["U", "1a", 0, 0, 0], ["C", "2i", 0.2265, 0.5328, 0.671], ["C", "2i", 0.2431, 0.3708, 0.5842], ["C", "2i", 0.3618, 0.7075, 0.8594], ["C", "2i", 0.3751, 0.5363, 0.7655], ["C", "2i", 0.408, 0.2128, 0.5911], ["C", "2i", 0.4469, 0.7867, 0.3135], ["C", "2i", 0.4635, 0.6247, 0.2271], ["O", "2i", 0.0208, 0.764, 0.0796], ["O", "2i", 0.1716, 0.8099, 0.8603], ["O", "2i", 0.4555, 0.2528, 0.0632]], "relaxed_in": "r²SCAN+rVV10", "starting_structure": "a measured one from the Crystallography Open Database"}, "values": {"electron_mass_mₑ": 22, "electron_masses_by_direction_mₑ": {"at 23° from [011]": 10, "at 18° from a": 32, "at 26° from [11−1]": "over 50"}, "electron_mass_within_layers_mₑ": 15, "electron_density_of_states_mass_mₑ": 11, "effective_density_of_conduction_states_at_300_K_per_cm3": 9.6e+20, "conduction_bottom_at": "zone-boundary point k = (0.5, −0.5, 0)", "distance_to_the_next_conduction_band_eV": 0.02, "hole_mass_mₑ": 13, "hole_masses_by_direction_mₑ": {"at 6° from [110]": 6.2, "along [1−10]": 16, "normal to the ab plane": "over 50"}, "hole_mass_within_layers_mₑ": 14, "hole_density_of_states_mass_mₑ": 12, "effective_density_of_valence_states_at_300_K_per_cm3": 1e+21, "valence_top_at": "near k = (0.3, 0.24, 0.27)", "distance_to_the_next_valence_band_eV": 0.42}, "ground_state": {"method": "r²SCAN+rVV10", "program": "dft", "energy_above_hull_meV_per_atom": 260, "magnetic_order": "none"}, "notes_on_the_results": {"notes": ["Electrons, whose edge lies at the zone-boundary point k = (0.5, −0.5, 0): 10.0 mₑ at 23° from [011], 32.3 at 18° from a and 140 at 26° from [11−1], with a harmonic mean of 21.8. Within the layers the mass runs from 10.1 mₑ at 19° from [011] to 32.7 at 13° from the normal to the bc plane, with a harmonic mean of 15.4. Their density-of-states mass, with all bands and valleys, is 11.3 mₑ. At the edge's own wavevector, the next band lies 0.06 eV higher. Among the states within 0.1 eV of the edge, that vertical distance falls to about 0.02 eV.", "Holes, whose edge lies at a point near k = (0.3, 0.24, 0.27): 6.16 mₑ at 6° from [110], 16.4 along [1−10] and 1600 normal to the ab plane, with a harmonic mean of 13.4. Within the layers the mass runs from 9.18 mₑ at 15° from the normal to the bc plane to 34.1 at 19° from [1−1−1], with a harmonic mean of 14.5. Their density-of-states mass, with all bands and valleys, is 11.7 mₑ. At the edge's own wavevector, the next band lies 0.65 eV lower. Among the states within 0.1 eV of the edge, that vertical distance falls to about 0.42 eV.", "The gap of these bands, 1.37 eV, is well under HSE06's with spin–orbit coupling, 2.66, so their edges may be other states than the real ones, or have other shapes.", "The remaining notes are on the crystal's structure and ground state.", "Its volume ends 6% smaller than in the measured structure from which it began. The calculation leaves out thermal and zero-point expansion."], "on_the_method": {"known_error": "We have no test on bands as narrow as its electrons' and holes', whose masses depend strongly on the functional, and whose real carriers often hop as small polarons."}}, "run_times": {"this_property": ["r²SCAN+rVV10 single point with band energies, 6 runs (31 atoms, 32 k-points): from 15 s (bands at 1 k-point) to 43 s (bands at 320 k-points) on 16 vCPUs (AMD EPYC), summing to 2.9 min.", "BoltzTraP2, band interpolation and Boltzmann transport (31 atoms, 6 bands, 460 irreducible k-points): 7 s on 4 vCPUs (Intel Xeon).", "Together these used 46 vCPU-minutes."]}}